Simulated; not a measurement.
{"formula": "Sr2Pd4GeBi3", "space_group": "P-4m2", "property": "relaxed structure and formation energy", "method": {"name": "r²SCAN", "program": "dft", "known_error": "On compounds other than oxides and halides in our tests, it missed measured formation enthalpies by 0.06 eV per atom and volumes by 1.6% on average. Its competing phases and elements may have used any of our builds. Put on one zero, their energies agreed within 0.13 meV per atom in nine of ten, but about one magnetic run in fifty ended in another state."}, "notes": ["A learned potential took the relaxation's first steps, and DFT finished it. No distortion of lower symmetry was looked for, except any that an order of spins or orbitals brings, so the crystal may be unstable against one.", "The values with spin–orbit coupling rest on a further run, with no atom moved. All the others leave it out. In our tests on four compounds of Pb, formation energies lay 0.12 eV per atom below measured enthalpies on average without the coupling, and 0.03 below with it.", "The hull is built from a list of measured and predicted phases of these elements, in the same method. Most of those were relaxed by a learned potential and then loosely by DFT, which in a few left the potential's cell as it was.", "In our tests the cohesive energies of 22 transition metals missed by 0.4 eV per atom on average, and a compound carries its elements' errors in proportion.", "Without spin–orbit coupling, which lowers free atoms of Tl, Pb, Bi and Po, the cohesive energy is too high.", "The states at the Fermi level are averaged over about 0.1 eV.", "A label such as Pd1 counts that element's sites, in the structure's order.", "Our list of phases has no other structure of this formula, so none was compared."], "structure": {"cell": {"a": 4.726, "c": 10.817}, "sites": [["Sr", "2g", 0, 0.5, 0.2494], ["Pd", "1a", 0, 0, 0], ["Pd", "1b", 0.5, 0.5, 0], ["Pd", "2g", 0, 0.5, 0.6173], ["Ge", "1c", 0.5, 0.5, 0.5], ["Bi", "1d", 0, 0, 0.5], ["Bi", "2g", 0, 0.5, 0.8693]], "relaxed_in": "r²SCAN", "before_relaxation": {"source": "a calculated one from the Alexandria database", "space_group": "P-4m2", "cell": {"a": 4.77, "c": 10.868}, "sites": [["Sr", "2g", 0, 0.5, 0.247], ["Pd", "1a", 0, 0, 0], ["Pd", "1b", 0.5, 0.5, 0], ["Pd", "2g", 0, 0.5, 0.618], ["Ge", "1c", 0.5, 0.5, 0.5], ["Bi", "1d", 0, 0, 0.5], ["Bi", "2g", 0, 0.5, 0.8691]]}}, "values": {"formation_energy_eV_per_atom": -0.61, "energy_above_hull_meV_per_atom": 68, "cohesive_energy_eV_per_atom": 3.68, "band_gap_eV": 0.0, "states_at_fermi_level_per_eV_per_atom": 0.52, "unenhanced_sommerfeld_coefficient_mJ_per_K2_per_mol_of_atoms": 1.22, "density_g_per_cm3": 8.94, "volume_Å3_per_atom": 24.16, "magnetic_order": "none", "formation_energy_with_spin_orbit_eV_per_atom": -0.574, "band_gap_with_spin_orbit_eV": 0.0, "states_at_fermi_level_with_spin_orbit_per_eV_per_atom": 0.51, "dimensions_of_bonding": 3, "is_polar": false, "nearest_neighbours_Å": {"Pd–Bi": 2.68, "Pd–Ge": 2.68, "Sr–Bi": 3.58}, "neighbours": {"Sr": "6 Bi (4 at 3.58 and 2 at 3.60 Å), 8 Pd (4 at 3.59 and 4 at 3.64 Å) and 2 Ge at 3.60 Å [1 more Bi at 4.11 Å]", "Pd1 and Pd2": "4 Bi at 2.75 Å, 4 Pd at 3.34 Å and 4 Sr at 3.59 Å", "Pd3": "2 Ge at 2.68 Å, 3 Bi (2 at 2.68 and 1 at 2.73 Å) and 4 Sr at 3.64 Å", "Ge": "4 Pd at 2.68 Å, 4 Bi at 3.34 Å and 4 Sr at 3.60 Å", "Bi1": "4 Pd at 2.68 Å, 4 Ge at 3.34 Å and 4 Sr at 3.60 Å", "Bi2": "5 Pd (1 at 2.73 and 4 at 2.75 Å) and 4 Sr at 3.58 Å [1 more Sr at 4.11 Å]"}, "lowest_mixture_of_other_formulas": [{"formula": "SrPd2Bi2", "space_group": "P2_1/m", "share_of_atoms": 0.5, "formation_energy_eV_per_atom": -0.636, "structure_is_from": "the Materials Project"}, {"formula": "Pd2Ge", "space_group": "P-62m", "share_of_atoms": 0.3, "formation_energy_eV_per_atom": -0.522, "structure_is_from": "the Materials Project"}, {"formula": "SrBi", "space_group": "P-62m", "share_of_atoms": 0.2, "formation_energy_eV_per_atom": -1.019, "structure_is_by_analogy": true}], "energy_above_that_mixture_meV_per_atom": 68}, "notes_on_the_results": {"notes": ["The formation energy is relative to fcc Sr (ferromagnetic in r²SCAN, unlike the real metal; the moments lower that metal by about 8 meV per Sr atom), fcc Pd (ferromagnetic in r²SCAN, unlike the real metal; the moments lower that metal by about 10 meV per Pd atom), diamond Ge and rhombohedral Bi.", "No lower state came from starting with parallel or opposed spins."]}, "run_times": {"relaxation_and_ground_state": ["The learned potential PET-MAD, first guess at the structure, which DFT may not use (10 atoms): 19 s on 4 vCPUs (AMD EPYC).", "r²SCAN single point, 8 runs: from 13 s (10 atoms, 128 k-points, light settings) to 46 s (20 atoms, 64 k-points, spin-polarised, light settings) on 4 vCPUs (AMD EPYC), summing to 3.1 min.", "r²SCAN single point, 2 runs (20 atoms, 64 k-points, spin-polarised, light settings): 26 to 27 s each on 16 vCPUs (AMD EPYC).", "r²SCAN relaxation (10 atoms, 192 k-points, 5 steps): 14 s on 16 vCPUs (AMD EPYC).", "r²SCAN single point with band energies (10 atoms, 196 k-points, bands at 93 k-points): 13 s on 16 vCPUs (AMD EPYC).", "r²SCAN single point with density of states (10 atoms, 72 k-points, 576-point k-mesh for the density of states): 30 s on 4 vCPUs (AMD EPYC).", "r²SCAN+SOC single point with density of states (10 atoms, 72 k-points, 576-point k-mesh for the density of states): 32 s on 16 vCPUs (AMD EPYC).", "Together these used 46 vCPU-minutes."]}}